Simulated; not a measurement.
{"material": "amorphous Ge₄₀As₂₅S₃₅", "nominal_atomic_percent": {"As": 25.0, "Ge": 40.0, "S": 35.0}, "how_its_cells_were_made": "A learned potential (a NEP) cooled 6 melts of about 100 atoms (starting temperature 1200 K) at 0.7 K/ps, under 0.3 GPa, and another, PET-MAD, annealed them. VASP, in r²SCAN+rVV10 without spin, then relaxed each glass's atoms and volume at 0 K. The melts were cooled under a load, which was chosen to bring six trial glasses near their measured densities. So fast a quench leaves more disorder than a real glass has, and the composition may really crystallise or unmix.", "cell": "Number 2 of 6. One cell's values scatter about the glass's.", "atoms_in_the_cell": {"As": 26, "Ge": 41, "S": 36}, "structure": {"method": "A learned potential's quench, last relaxed in r²SCAN+rVV10 by our DFT code.", "cubic_cell_side_angstrom": 13.673, "positions_angstrom": {"As": [[0.95, 2.14, 6.83], [10.84, 6.2, 7.21], [6.12, 1.23, 1.38], [12.71, 8.16, 11.54], [12.28, 2.26, 1.52], [2.22, 3.76, 1.76], [12.98, 11.58, 10.84], [12.89, 6.34, 4.35], [11.82, 2.13, 12.7], [10.06, 8.43, 6.41], [9.22, 4.78, 6.14], [8.8, 9.24, 11.06], [13.67, 5.54, 9.53], [12.22, 4.71, 1.32], [11.08, 4.55, 12.8], [3.03, 10.93, 12.94], [1.69, 3.23, 4.84], [4.39, 4.87, 1.89], [0.02, 8.65, 7.41], [4.9, 1.38, 6.07], [9.3, 11.12, 9.56], [3.42, 1.54, 4.15], [10.25, 5.83, 9.55], [10.75, 12.74, 10.7], [3.88, 4.29, 8.22], [11.99, 8.56, 4.73]], "Ge": [[3.48, 8.48, 3.42], [9.87, 9.96, 13.13], [2.58, 5.18, 6.14], [7.55, 1.0, 5.24], [11.16, 0.24, 5.01], [6.6, 5.06, 6.52], [6.51, 13.15, 3.21], [2.31, 1.7, 0.34], [4.85, 13.04, 7.47], [10.28, 8.63, 2.93], [12.24, 10.3, 12.77], [2.13, 4.49, 9.94], [0.2, 6.19, 6.63], [13.07, 5.74, 11.91], [0.76, 4.85, 0.09], [4.51, 0.84, 13.19], [5.23, 10.62, 7.26], [3.37, 9.09, 0.94], [9.62, 2.42, 6.78], [11.26, 0.06, 8.49], [8.26, 2.39, 0.84], [0.71, 7.89, 9.69], [5.2, 2.83, 3.0], [6.89, 3.03, 11.56], [3.2, 1.95, 7.76], [7.79, 5.76, 9.62], [10.04, 2.46, 2.58], [5.33, 10.05, 3.87], [6.95, 12.17, 10.1], [3.95, 6.05, 4.13], [0.54, 2.69, 12.55], [10.75, 8.18, 10.0], [0.52, 13.47, 6.24], [7.94, 11.32, 2.17], [11.27, 9.8, 8.14], [6.21, 4.96, 12.98], [3.1, 7.26, 12.21], [7.11, 6.66, 2.39], [1.16, 12.19, 0.18], [1.79, 9.89, 6.16], [10.57, 4.87, 3.96]], "S": [[3.21, 5.04, 11.89], [4.89, 8.02, 13.29], [6.89, 13.55, 8.24], [13.36, 13.01, 8.24], [3.36, 0.08, 9.01], [1.51, 9.37, 3.98], [9.07, 6.83, 3.7], [1.6, 0.05, 1.73], [9.64, 10.68, 3.5], [6.82, 6.87, 7.97], [2.84, 8.29, 10.24], [7.12, 6.56, 11.58], [1.32, 2.46, 10.44], [5.11, 1.67, 11.22], [10.08, 12.91, 6.71], [1.62, 7.84, 0.12], [2.26, 12.1, 6.05], [8.78, 11.78, 0.14], [8.0, 4.64, 0.84], [8.55, 1.72, 12.4], [11.62, 2.35, 5.44], [9.94, 8.11, 0.76], [7.16, 3.06, 4.08], [4.82, 12.26, 13.12], [10.82, 2.22, 8.76], [6.1, 6.58, 4.63], [9.64, 0.32, 3.38], [6.74, 10.3, 5.6], [7.36, 3.55, 9.4], [6.64, 9.46, 2.09], [6.02, 10.15, 9.25], [13.27, 10.78, 1.0], [3.7, 8.99, 6.87], [0.35, 13.22, 12.01], [4.51, 12.06, 3.28], [12.99, 12.81, 4.47]]}}, "density": {"method": "The volume that VASP's r²SCAN+rVV10 gave after the learned potential's quench.", "known_error": "It was about 4% under the measured density in 32 chalcogenide glasses and films.", "g_per_cm3": 3.95}, "thermal_conductivity": {"method": "Calculated by the harmonic theory of Allen and Feldman, in r²SCAN+rVV10 without spin, by our plane-wave PAW DFT code. That relaxed the cell's atoms again at its volume, to 0.003 eV/Å, and found its force constants by perturbation theory, at 300 eV and Γ. They were interpolated to 4×4×4 wavevectors. The long-ranged forces of the Born charges are left out in this cell, where the filled and empty levels at that k-point, which may be a defect's, lie within 0.5 eV, and the levels there are smeared by 0.05 eV. A mode's diffusivity sums its couplings to the others by the heat flux, and we gave that sum's delta function a Gaussian's standard deviation of 0.54 meV, which is four spacings of the lower half of the modes. The modes have Bose–Einstein statistics, and the structure is frozen at every temperature. Anharmonicity, the long free paths of sound waves, any electrons' heat and a film's interfaces are left out.", "known_error": "It usually reads low, and it failed its check on changes. For about 35 chalcogenide glasses and films at room temperature, it gave a median of about 0.75 of the measured value, and 0.6 to 1.15 for eight in ten. Most bulk selenides read about 0.7, as did Ge₂Sb₂Te₅, the best-measured film, while one laboratory's films and two Te-rich glasses mostly read high. It followed the changes among bulk Ge–Ga–Se glasses, but among like tellurides it did worse than assuming none. Other temperatures are unchecked, and many such glasses soften or crystallise below 600 K.", "at_300_k_w_per_m_k": 0.239, "along_x_y_and_z_at_300_k_w_per_m_k": [0.233, 0.239, 0.246], "by_temperature_w_per_m_k": {"100 K": 0.205, "150 K": 0.224, "200 K": 0.232, "250 K": 0.237, "300 K": 0.239, "400 K": 0.242, "500 K": 0.243, "600 K": 0.244}}, "run_times": ["r²SCAN+rVV10 relaxation, perturbation theory and Allen–Feldman sums in our DFT code (103 atoms): 694 s on 16 vCPUs (AMD EPYC)."]}